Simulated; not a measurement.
{"formula": "Fr2Pu3S6", "space_group": "C2/m", "property": "band gap", "method": {"name": "HSE06, without phonons or spin–orbit coupling", "program": "dft"}, "notes": ["HSE06 exaggerates a metal's splitting of the spins, and can make a half-metal of one that really has no such gap, or no moments.", "The calculation keeps the crystal's symmetry, so it could miss a gap that needs orbitals or charges to order, or atoms to pair.", "The remaining notes are on the crystal's structure and ground state.", "Nearly all the compounds of Fr from which the hull is built are copies of like elements' compounds, so a missing competing phase is likelier than usual.", "A partly filled 5f shell has several states in r²SCAN, and a calculation can end in one that is up to 0.1 eV per atom above the lowest, with another gap and another ranking of the magnetic orders. In our tests, r²SCAN's volumes for metals with moments on plutonium ran from 6% too small to 10% too large.", "The ground state's moments on plutonium are the spins alone, without the orbital moments that spin–orbit coupling brings. The real moments on plutonium, and their order, may be quite different, and in many such metals they vanish.", "DFT can miss strong correlation in the 5f bands of plutonium, so the real states at the Fermi level may be quite different.", "r²SCAN+rVV10 can give a metal moments that are too large, or that the real one lacks, and can choose the wrong order."], "caution": "Some of these results are doubtful; see the notes after them.", "structure": {"cell": {"a": 7.13, "b": 12.205, "c": 8.591, "beta": 105.37}, "sites": [["Fr", "4g", 0, 0.1675, 0], ["Pu", "2c", 0, 0, 0.5], ["Pu", "4h", 0, 0.3347, 0.5], ["S", "4i", 0.2735, 0, 0.3236], ["S", "8j", 0.2244, 0.1697, 0.6724]], "relaxed_in": "r²SCAN+rVV10", "starting_structure": "a guess, made by putting other elements into another crystal's structure, with its cell estimated from like compounds, by learned potentials and a fit to DFT's volumes"}, "values": {"band_gap_eV": 0.0, "gap_of_one_spin_eV": 4.19}, "ground_state": {"method": "r²SCAN+rVV10", "program": "dft", "energy_above_hull_meV_per_atom": 0, "band_gap_eV": 0.0, "band_gap_with_spin_orbit_eV": 0.0, "magnetic_order": "ferromagnetic"}, "notes_on_the_results": {"notes": ["The bands touch, cross or nearly do, so any gap is under 0.05 eV.", "The band edges aren't followed once the gap has closed, so how far the bands overlap or have crossed is unknown.", "It is a half-metal in HSE06: the minority spin has a gap of 4.19 eV, with the Fermi level about 1.3 eV above the gap's lower edge.", "HSE06's state is the lower of two that were found with the d or f orbitals filled differently, by 2 meV per atom.", "In r²SCAN+rVV10 it is a half-metal too.", "The remaining notes are on the crystal's structure and ground state.", "Spin–orbit coupling takes the ground state's density of states at the Fermi level from 0.49 to 0.82 per eV per atom. So large a change may come from a sharp peak, and is then unreliable."], "on_the_method": {"known_error": "In our tests HSE06 and r²SCAN disagreed on which magnets are half-metals, as on Co₂MnSi and Co₂FeSi, and we have no test of one spin's gap against measurement."}}, "run_times": {"this_property": ["HSE06 single point with band energies, 4 runs (11 atoms, 48 k-points, spin-polarised): from 8.8 min (bands at 2 k-points) to 34 min (bands at 16 k-points) on 32 vCPUs, summing to 71 min.", "PBEsol+U single point, 2 runs (11 atoms, 8 k-points, spin-polarised): 7 to 18 s each on 4 vCPUs (AMD EPYC).", "PBEsol+U search for the lowest filling of the orbitals (11 atoms, 8 k-points, spin-polarised, light settings): 62 s on 4 vCPUs (AMD EPYC).", "Together these used 38 vCPU-hours."]}}